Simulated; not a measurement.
{"formula": "KCl", "space_group": "Fm-3m", "property": "the elastic constants, and the bulk, shear and Young's moduli", "method": {"name": "small strains, starting from the crystal as relaxed in BLYP", "program": "our DFT code", "run_in": "BLYP", "as_run": ["Our DFT code strained the relaxed crystal, in BLYP."], "in_general": "The cell is strained slightly along each independent direction, its atoms are relaxed, and the elastic constants are read from the stresses, in the ground state's own method and magnetic order. The moduli are Hill's means for a dense polycrystal at 0 K. They say how a perfect crystal gives at first, and nothing of when it yields or breaks. Our DFT code, VASP or ABINIT gives the forces and stresses, and our own scripts fit the constants to them. Outside our DFT code they also relax the atoms, and they correct VASP's stress for its cutoff."}, "notes": ["Our DFT code strained the relaxed crystal, in BLYP."], "values": {"bulk_modulus_in_GPa": 15, "shear_modulus_in_GPa": 9, "Young's_modulus_in_GPa": 22}, "structure": {"cell": {"a": 6.469}, "sites": [["K", "4a", 0, 0, 0], ["Cl", "4b", 0.5, 0.5, 0.5]], "relaxed_in": "BLYP", "starting_structure": "a measured one from the Crystallography Open Database"}, "notes_on_the_results": {"notes": ["Elastic constants in GPa (atoms relaxed under strains of about 1%): C₁₁ = 32.3, C₁₂ = 6.2, C₄₄ = 6.9.", "A polycrystal, by Hill's mean: bulk modulus 14.9 GPa, shear modulus 8.9 GPa, Young's modulus 22.3 GPa, Poisson's ratio 0.25."]}, "run_times": {"this_calculation": ["Our DFT code, BLYP relaxation in a fixed cell for the elastic constants, 2 runs (2 atoms, 7×7×7 k-mesh, 1 step): 4 s each on 4 vCPUs (Intel Xeon)."]}}